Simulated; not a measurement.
{"formula": "Au4ZnSn", "space_group": "P2/m", "property": "band gap", "method": {"name": "HSE06, without phonons or spin–orbit coupling", "program": "dft", "known_error": "In our tests HSE06 closed several narrow gaps, of up to 0.3 eV, and an optical one of 0.75 eV. A zero can also be false where the real crystal has a lower symmetry."}, "structure": {"cell": {"a": 3.661, "b": 3.573, "c": 8.433, "beta": 92.4}, "sites": [["Au", "2m", 0.0309, 0, 0.68], ["Au", "2n", 0.4504, 0.5, 0.1578], ["Zn", "1a", 0, 0, 0], ["Sn", "1h", 0.5, 0.5, 0.5]], "relaxed_in": "r²SCAN", "starting_structure": "a calculated one from the Alexandria database"}, "values": {"band_gap_eV": 0.0, "band_gap_with_spin_orbit_eV": null}, "ground_state": {"method": "r²SCAN", "program": "dft", "energy_above_hull_meV_per_atom": 75, "band_gap_eV": 0.0, "band_gap_with_spin_orbit_eV": 0.0, "magnetic_order": "none"}, "notes_on_the_results": {"notes": ["HSE06 with spin–orbit coupling wasn't run, since so plain a metal would have no gap with it either."]}, "run_times": {"this_property": ["HSE06 single point with band energies (6 atoms, 128 k-points, bands at 6 k-points): 20 s on 16 vCPUs (AMD EPYC)."]}}